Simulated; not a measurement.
{"formula": "CuMgTi(PO4)3", "space_group": "R3c", "property": "electric field gradients and quadrupole couplings", "method": {"name": "r²SCAN", "program": "dft", "known_error": "In our tests on 74 crystals, none a known magnet or with a U, 83 quadrupole couplings lay typically 10% from the measured ones, but small ones can be far off, and in four salts with nearly degenerate d orbitals Fe's Mössbauer splittings were mostly 1.6 to 3 times too large."}, "notes": ["The gradients are for atoms at rest. Vzz is the tensor's principal value of largest size. A coupling is the size of eQVzz/h, for the isotope's tabulated quadrupole moment Q (Stone, IAEA, INDC(NDS)-0833, 2021). A site's number counts its element's sites in the structure's order.", "The gradients are those of the magnetic state, whose order, uneven filling of the orbitals or slight distortion can give a site a gradient or an asymmetry that the structure's symmetry forbids. Where it makes a site's atoms differ, the largest is given. An NQR line leaves out the hyperfine field of that order, which would split it.", "The remaining notes are on the crystal's structure and ground state.", "r²SCAN can choose the wrong magnetic order, or give one to a crystal that really has none."], "caution": "Some of these results are doubtful; see the notes after them.", "structure": {"cell": {"a": 8.506, "c": 20.33}, "sites": [["Cu", "6a", 0, 0, 0.0016], ["Mg", "6a", 0, 0, 0.1414], ["Ti", "6a", 0, 0, 0.2873], ["P", "18b", -0.0014, 0.2933, 0.3953], ["O", "18b", 0.003, 0.2004, 0.4578], ["O", "18b", 0.0175, 0.1816, 0.0687], ["O", "18b", 0.148, 0.4754, 0.0004], ["O", "18b", 0.1693, 0.4829, 0.3854]], "relaxed_in": "r²SCAN", "starting_structure": "a calculated one from the Materials Project"}, "values": {"sites": {"Cu": {"Vzz_1e21_V_per_m2": 1.52, "asymmetry": 0.0, "Vzz_axis": "along c", "isotope": "63Cu", "quadrupole_coupling_size_MHz": 8.07, "highest_NQR_line_MHz": 4.03}, "Mg": {"Vzz_1e21_V_per_m2": -1.04, "asymmetry": 0.0, "isotope": "25Mg", "quadrupole_coupling_size_MHz": 4.98, "highest_NQR_line_MHz": 1.5}, "Ti": {"Vzz_1e21_V_per_m2": 0.22, "asymmetry": 0.0, "isotope": "49Ti", "quadrupole_coupling_size_MHz": 1.29, "highest_NQR_line_MHz": 0.276}, "P": {"Vzz_1e21_V_per_m2": 1.84, "asymmetry": 0.67}, "O1": {"Vzz_1e21_V_per_m2": 11.4, "asymmetry": 0.36, "isotope": "17O", "quadrupole_coupling_size_MHz": 7.08, "highest_NQR_line_MHz": 2.07}, "O2": {"Vzz_1e21_V_per_m2": -9.8, "asymmetry": 0.96, "isotope": "17O", "quadrupole_coupling_size_MHz": 6.07, "highest_NQR_line_MHz": 1.62}, "O3": {"Vzz_1e21_V_per_m2": 9.49, "asymmetry": 0.07, "isotope": "17O", "quadrupole_coupling_size_MHz": 5.87, "highest_NQR_line_MHz": 1.76}, "O4": {"Vzz_1e21_V_per_m2": 9.51, "asymmetry": 0.58, "isotope": "17O", "quadrupole_coupling_size_MHz": 5.88, "highest_NQR_line_MHz": 1.67}}}, "ground_state": {"method": "r²SCAN", "program": "dft", "energy_above_hull_meV_per_atom": 53, "magnetic_order": "antiferromagnetic"}, "notes_on_the_results": {"notes": ["By Löwdin's projections, Cu's d orbitals hold 8.91 electrons, and dxy + dx²−y² − (dxz + dyz)/2 − dz² is −0.01, with z along the axis of Vzz. These counts move charge from anions to cations, so they compare only between sites with like neighbours, and to about 0.03 electron. A positive imbalance makes Vzz more positive, but uneven p orbitals, which aren't counted, often outweigh it.", "Where the asymmetry is near 1, Vzz's sign and axis say little.", "The remaining notes are on the crystal's structure and ground state.", "Without a U, the gap in r²SCAN of a compound with moments on an open d shell can be several times too narrow."]}, "run_times": {"this_property": ["r²SCAN single point with electric field gradients (36 atoms, 98 k-points, spin-polarised): 1.8 min on 16 vCPUs (Intel Xeon).", "r²SCAN single point (36 atoms, 98 k-points, spin-polarised): 79 s on 16 vCPUs (Intel Xeon).", "Together these used 50 vCPU-minutes."]}}